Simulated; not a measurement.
{"formula": "AuP2", "space_group": "C2/c", "property": "Mössbauer parameters", "of": {"nucleus": "197Au"}, "method": {"name": "r²SCAN", "program": "dft", "known_error": "Those of linear gold(I) were 11 to 38% too small, and those of square-planar gold(III) up to 1.9 mm/s off, most of all where the measured one is near zero."}, "notes": ["Spin–orbit coupling is left out, which can move the gradients at and beside Au. In our tests it moved some heavy elements' by next to nothing, and Bi's in Bi₂Se₃ by over half."], "values": {"sites": {"Au": {"isomer_shift_mm_per_s": null, "quadrupole_splitting_mm_per_s": 3.78, "Vzz_1e21_V_per_m2": 35.5, "asymmetry": 0.16, "Vzz_axis": "at 87° to its shortest bond (to P)"}}}, "structure": {"cell": {"a": 7.344, "b": 6.103, "c": 6.154, "beta": 125.88}, "sites": [["Au", "4c", 0.25, 0.25, 0], ["P", "8f", 0.1803, 0.1305, 0.3337]], "relaxed_in": "r²SCAN", "starting_structure": "a calculated one, made by putting other elements into a structure from the Materials Project or the Crystallography Open Database and relaxing it with the learned potential PET-OMat"}, "ground_state": {"method": "r²SCAN", "program": "dft", "energy_above_hull_meV_per_atom": 56, "magnetic_order": "none"}, "notes_on_the_results": {"notes": ["The parameters are for atoms at rest. Velocities are for the γ ray of 77.3 keV. The splitting has the sign of eQVzz, for the ground level's tabulated quadrupole moment Q of +547 mb (Stone, IAEA, INDC(NDS)-0833, 2021).", "At Au the isomer shift comes out as +1.95 mm/s.", "By Löwdin's projections in the DFT code, Au's d orbitals hold 9.55 electrons, and dxy + dx²−y² − (dxz + dyz)/2 − dz² is −0.21, with z along the axis of Vzz. These counts move charge from anions to cations, so they compare only between sites with like neighbours, and to about 0.03 electron. A positive imbalance makes Vzz more positive, but uneven p orbitals, which aren't counted, often outweigh it.", "The isomer shift is against a source in Pt, from the density at the nucleus by a straight line that is fitted to the measured shifts of 12 sites. It misses those by nearly a fifth of their range, so the shift isn't given as a value."]}, "run_times": {"this_property": ["r²SCAN single point with electric field gradients (6 atoms, 3,528 k-points): 1.8 min on 4 vCPUs (Intel Xeon).", "r²SCAN single point with electric field gradients on a coarser k-mesh as a check (6 atoms, 1,690 k-points): 54 s on 4 vCPUs (Intel Xeon).", "r²SCAN single point (6 atoms, 768 k-points): 35 s on 4 vCPUs (Intel Xeon).", "Together these used 13 vCPU-minutes."]}}